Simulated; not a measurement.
{"formula": "La2CuZn3Ga4", "space_group": "P-4m2", "property": "optical response and colour of a metal", "method": {"name": "r²SCAN", "program": "dft", "known_error": "In our tests on 21 metals, its reflectance near 633 nm missed the measured one by 4 percentage points in the median, but by 19 to 28 in copper, TiN and AuAl₂, and in an earlier test by 38 in VN."}, "notes": ["The spectrum is that of independent particles, without local fields or spin–orbit coupling. The free electrons' damping isn't calculated, but taken as 0.1 eV. The transitions between bands are smeared by 0.1 eV, and their lifetimes, which would smooth peaks and dips, are left out.", "A reflectance is a flat surface's at normal incidence, and the colour is that of its mirror reflection in daylight. They and ε are means over polarisations. The film is free-standing and has that mean ε, and the sunlight is AM1.5G. The sphere is far smaller than the wavelength, and a value for a range is a mean over photon energy.", "r²SCAN misplaces the f levels of La, so the transitions from or to them are unreliable.", "The lowest plasmon is taken as the first energy at which ε₁ rises through zero with an ε₂ under 2, or under 5 if that zero is sharp. The strongest peak of energy loss can lie far higher. Over 8 eV ε₁ often grazes zero, so the plasmon can be many eV wide, and another zero could have counted. Its energy hasn't been tested against measurement."], "values": {"unscreened_plasma_energy_of_free_electrons_eV": 4.84, "least_unscreened_plasma_energy_over_polarisations_eV": 4.17, "polarisation_of_plasmon_and_onset": "across c", "lowest_plasmon_eV": 13.38, "interband_onset_eV": null, "reflectance_percent": {"450 nm": 54, "550 nm": 55, "633 nm": 56, "650 nm": 56}, "permittivity_at_633_nm": {"ε1": -1.6, "ε2": 22}, "interband_ε2": {"0.5 eV": 49, "0.75 eV": 35, "1 eV": 27, "1.25 eV": 20, "1.5 eV": 24, "2 eV": 22, "3 eV": 15, "5 eV": 8.4}, "plasmonic_quality_−ε1/ε2_at_633_nm": 0.07, "colour_CIELAB": {"L*": 79, "a*": 1, "b*": 1, "C*": 1}, "sunlight_absorbed_by_an_opaque_piece_percent": 40, "daylight_through_a_10_nm_film_percent": 22, "width_of_hyperbolic_range_eV": 0.0, "absorption_of_a_small_sphere_in_water_um2_per_um3": {"400 to 700 nm": 15, "700 to 1350 nm": 5.9}, "mean_interband_ε2_from_800_to_2500_nm": 29}, "structure": {"cell": {"a": 4.292, "c": 10.424}, "sites": [["La", "2g", 0, 0.5, 0.2444], ["Cu", "1a", 0, 0, 0], ["Zn", "1b", 0.5, 0.5, 0], ["Zn", "2g", 0, 0.5, 0.6365], ["Ga", "1c", 0.5, 0.5, 0.5], ["Ga", "1d", 0, 0, 0.5], ["Ga", "2g", 0, 0.5, 0.8758]], "relaxed_in": "r²SCAN", "starting_structure": "a calculated one from the Alexandria database"}, "ground_state": {"method": "r²SCAN", "program": "dft", "energy_above_hull_meV_per_atom": 22, "magnetic_order": "none"}, "notes_on_the_results": {"notes": ["The free electrons' plasma energy is 4.84 eV (5.1 across c and 4.2 along c). The plasmon is given for light polarised across c, where the crystal conducts best. That polarisation's ε₁ first rises through zero at 1.32 eV, but with an ε₂ of 23 that is too damped to count as a plasmon. The lowest zero that is sharp, or has little loss, is the plasmon at 13.38 eV.", "For light polarised across c, the ε₂ of the transitions between bands is already over 1 at 0.3 eV, the lowest energy that is looked at, so no onset is given. A clear window, in which it stays under 1 just above the plasmon, is looked for only where the plasmon lies under 5 eV.", "At 633 nm, depending on the polarisation, it reflects 59% across c and 52% along c, a contrast of 7 points.", "The absorption of a small sphere of it in water has no strong, clear peak between 0.5 and 5 eV, but rises to 64 μm² per μm³ by 5 eV. The sphere's plasmon needs ε₁ near −3.5 and a small ε₂.", "From 2.20 eV to 3.01 eV, ε₁ is negative for one polarisation and positive for another, and that is the widest of several such stretches. But to count as hyperbolic it has to be larger in size than ε₂ in both, and no such range is 0.05 eV wide. Within that stretch it comes nearest at 2.80 eV, where ε is −5.0 + 16i across c and 1.6 + 15i along c."]}, "run_times": {"this_property": ["r²SCAN single point with independent-particle optics (10 atoms, 294 k-points, 147-point k-mesh for the optics, 146 bands, k·p interpolation between the k-points): 94 s on 4 vCPUs (AMD EPYC)."]}}